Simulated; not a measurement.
{"formula": "LaIrAs2", "space_group": "R-3m", "property": "Bader charges", "method": {"name": "r²SCAN, with Bader's analysis of the density", "program": "our DFT code", "known_error": "In our tests on over 100 crystals, our DFT code's and VASP's mean charges of an element differed by 0.01 e in the median, and by about 0.3 e at most, in perchlorates, where our DFT code's match a calculation with all the electrons."}, "notes": ["A Bader charge is not an oxidation state: in a salt it's usually smaller, and in an alloy it also counts how the atoms share the space.", "Our own script averages the atoms' charges, and gives any maximum of the density on a bond between two like atoms of a non-metal or metalloid to those atoms.", "The values leave out spin–orbit coupling."], "caution": "The crystal's structure or ground state is in some doubt; see the notes after the results.", "values": {"mean_charges_e": {"La": 1.56, "Ir": -0.43, "As": -0.57}, "mean_basin_volumes_Å3": {"La": 21.2, "Ir": 20.6, "As": 20.4}}, "structure": {"cell": {"a": 4.073, "c": 17.224}, "sites": [["La", "3a", 0, 0, 0], ["Ir", "3b", 0, 0, 0.5], ["As", "6c", 0, 0, 0.2266]], "relaxed_in": "r²SCAN", "starting_structure": "a calculated one from the Alexandria database"}, "ground_state": {"method": "r²SCAN", "program": "our DFT code", "energy_above_hull_meV_per_atom": 80, "magnetic_order": "none"}, "notes_on_the_results": {"notes": ["The remaining notes are on the crystal's structure and ground state.", "In r²SCAN, a gap as narrow as this crystal's is often half the real one, or less."]}, "run_times": {"this_property": ["Our DFT code, r²SCAN single point with Bader charges (4 atoms, 500 k-points): 11 s on 4 vCPUs (Intel Xeon)."]}}